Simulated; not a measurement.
{"formula": "Mn2Ti3Sn(PO4)6", "space_group": "R3", "property": "magnetic ground state among collinear orders", "method": {"name": "r²SCAN+U (U = 1.7 eV on Mn and 1.4 eV on Ti)", "program": "dft", "known_error": "On oxides and halides with a U in our tests, it told rightly whether a magnet has a net moment or is an antiferromagnet in 158 of 184, missed measured ordered moments by 0.3 μB on average, and gave an order to 10 of 11 that really have none. Its competing phases and elements may have used any of our builds. Put on one zero, their energies agreed within 0.13 meV per atom in nine of ten, but about one magnetic run in fifty ended in another state."}, "notes": ["The moments are spins alone, and a site's is that within a sphere whose radius is about 0.4 of its atom's shortest bond.", "A label such as Mn1 counts that element's sites, in the structure's order.", "The values with spin–orbit coupling rest on a further run, with no atom moved and the spins started along c. All the others leave it out.", "In our tests on oxides, the gap in r²SCAN with a U missed measured ones by 0.5 eV on average, and was about as often too wide as too narrow."], "caution": "Some of these results are doubtful; see the notes after them.", "structure": {"cell": {"a": 8.671, "c": 21}, "sites": [["Mn", "3a", 0, 0, 0.0014], ["Mn", "3a", 0, 0, 0.4975], ["Ti", "3a", 0, 0, 0.139], ["Ti", "3a", 0, 0, 0.3495], ["Ti", "3a", 0, 0, 0.6389], ["Sn", "3a", 0, 0, 0.8517], ["P", "9b", -0.0023, 0.7064, 0.2446], ["P", "9b", 0.0403, 0.3675, 0.4111], ["O", "9b", 0.0009, 0.8123, 0.3039], ["O", "9b", 0.0149, 0.1776, 0.4154], ["O", "9b", 0.0238, 0.8381, 0.9199], ["O", "9b", 0.1381, 0.4578, 0.4731], ["O", "9b", 0.1414, 0.4651, 0.3523], ["O", "9b", 0.1411, 0.6789, 0.8511], ["O", "9b", 0.1615, 0.4787, 0.7408], ["O", "9b", 0.1618, 0.6837, 0.2401]], "relaxed_in": "r²SCAN+U (U = 1.7 eV on Mn and 1.4 eV on Ti)", "starting_structure": "a calculated one from the Materials Project"}, "values": {"magnetic_order": "ferrimagnetic", "kind_of_order_is_decided_in_this_method": false, "net_moment_μB_per_formula_unit": 0.0, "site_moments_μB": {"Mn1": 4.31, "Mn2": -4.36, "Ti1": -0.65, "Ti2": -0.05, "Ti3": 0.69}, "with_spin_orbit": {"sizes_of_spin_moments_μB": {"Mn": 4.33, "Ti": {"from": 0.05, "to": 0.69}}}, "without_it_on_the_same_k_points": {"sizes_of_spin_moments_μB": {"Mn": 4.33, "Ti": {"from": 0.05, "to": 0.69}}}, "list_of_orders": [{"order": "spins opposed in all of the Mn1–Ti1 pairs at 2.96 Å, none of the Mn2–Ti1 pairs at 5.02 Å and all of the Mn1–Ti3 pairs at 5.03 Å", "energy_meV_per_magnetic_atom": -21}, {"order": "spins opposed in all of the Mn1–Ti1 pairs at 2.96 Å, 1/3 of the Mn2–Ti1 pairs at 5.02 Å and 1/3 of the Mn1–Ti3 pairs at 5.03 Å", "energy_meV_per_magnetic_atom": -21}, {"order": "spins opposed in all of the Mn1–Ti1 pairs at 2.96 Å, 2/3 of the Mn2–Ti1 pairs at 5.02 Å and 1/3 of the Mn1–Ti3 pairs at 5.03 Å", "energy_meV_per_magnetic_atom": -21}, {"order": "the ground state's order (spins opposed in all of the Mn1–Ti1 pairs at 2.96 Å, none of the Mn2–Ti1 pairs at 5.02 Å and none of the Mn1–Ti3 pairs at 5.03 Å)", "energy_meV_per_magnetic_atom": -20}, {"order": "parallel spins", "energy_meV_per_magnetic_atom": 0}]}, "ground_state": {"method": "r²SCAN+U", "program": "dft", "energy_above_hull_meV_per_atom": 18}, "notes_on_the_results": {"notes": ["By their coarse meshes of k-points, the list's energies can be several meV off.", "The magnetic order is undecided, since the lowest states are too close to rank with confidence. One of them has a net moment of 8.0 μB per formula unit, and the values are for another. Spins are opposed in all of the Mn1–Ti1 pairs at 2.89 Å and in all of the Mn2–Ti3 pairs at 2.97 Å.", "No state is clearly lower than this one, of those found from 16 collinear starts. The list's distances and energies, per magnetic atom, are from rougher runs with fewer k-points, on the structure relaxed from parallel spins. With the two compared states relaxed and with the full k-points, this state lies 25 meV per magnetic atom below parallel spins. The order that is lowest in the list has no final run to set against this one, so the pattern of the opposed spins is in doubt. The list leaves out further states, from −20 up. The atoms that count as magnetic here are all of the Mn and 2/3 of the Ti.", "The electrons with a U may settle in several states, and this is the lowest that a search found in this cell."]}}